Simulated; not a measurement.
{"formula": "Rh3Bi", "space_group": "Pm-3m", "property": "Bader charges", "method": {"name": "r²SCAN, with Bader's analysis of the density", "program": "our DFT code", "known_error": "In our tests on over 100 crystals, our DFT code's and VASP's mean charges of an element differed by 0.01 e in the median, and by about 0.3 e at most, in perchlorates, where our DFT code's match a calculation with all the electrons."}, "notes": ["A Bader charge is not an oxidation state: in a salt it's usually smaller, and in an alloy it also counts how the atoms share the space.", "Our own script averages the atoms' charges, and gives any maximum of the density on a bond between two like atoms of a non-metal or metalloid to those atoms.", "Electrons between the atoms, as in an electride, count as an atom's unless the density has a maximum there.", "The values leave out spin–orbit coupling."], "structure": {"cell": {"a": 4.001}, "sites": [["Rh", "3c", 0, 0.5, 0.5], ["Bi", "1a", 0, 0, 0]], "relaxed_in": "r²SCAN", "starting_structure": "a calculated one from the Alexandria database"}, "values": {"mean_charges_e": {"Rh": -0.24, "Bi": 0.73}, "mean_basin_volumes_Å3": {"Rh": 15.7, "Bi": 16.8}}, "ground_state": {"method": "r²SCAN", "program": "our DFT code", "energy_above_hull_meV_per_atom": 89, "magnetic_order": "none"}, "run_times": {"this_property": ["Our DFT code, r²SCAN single point with Bader charges (4 atoms, 3,456 k-points): 9 s on 4 vCPUs (AMD EPYC)."]}}